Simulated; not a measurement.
{"formula": "ScHfAu2Ga2", "space_group": "P-6m2", "property": "relaxed structure and formation energy", "method": {"name": "r²SCAN", "program": "our DFT code", "known_error": "On alloys and other crystals with few anions or none in our tests, it missed measured formation enthalpies by 0.05 eV per atom and volumes by 1.5% on average. Its competing phases and elements may have used any of our builds. Put on one zero, their energies agreed within 0.13 meV per atom in nine of ten, but about one magnetic run in fifty ended in another state."}, "notes": ["A learned potential took the relaxation's first steps, and DFT finished it. No distortion of lower symmetry was looked for, except any that an order of spins or orbitals brings, so the crystal may be unstable against one.", "In our tests the cohesive energies of 22 transition metals missed by 0.4 eV per atom on average, and a compound carries its elements' errors in proportion.", "The states at the Fermi level are averaged over about 0.1 eV.", "The formation energy is relative to hcp Sc (ferromagnetic in r²SCAN, unlike the real metal; the moments lower that metal by about 40 meV per Sc atom), hcp Hf, fcc Au and α-Ga.", "Our list of phases has no other structure of this formula, so none was compared."], "structure": {"cell": {"a": 4.354, "c": 6.675}, "sites": [["Sc", "1a", 0, 0, 0], ["Hf", "1b", 0, 0, 0.5], ["Au", "2h", "1/3", "2/3", 0.2842], ["Ga", "2i", "2/3", "1/3", 0.2095]], "relaxed_in": "r²SCAN", "before_relaxation": {"source": "a calculated one from the Open Quantum Materials Database", "space_group": "P-6m2", "cell": {"a": 4.402, "c": 6.628}, "sites": [["Sc", "1a", 0, 0, 0], ["Hf", "1b", 0, 0, 0.5], ["Au", "2h", "1/3", "2/3", 0.281], ["Ga", "2i", "2/3", "1/3", 0.2126]]}}, "values": {"formation_energy_eV_per_atom": -0.674, "energy_above_hull_meV_per_atom": 22, "cohesive_energy_eV_per_atom": 4.49, "band_gap_eV": 0.0, "states_at_fermi_level_per_eV_per_atom": 0.66, "unenhanced_sommerfeld_coefficient_mJ_per_K2_per_mol_of_atoms": 1.56, "density_g_per_cm3": 11.47, "volume_Å3_per_atom": 18.27, "magnetic_order": "none", "formation_energy_with_spin_orbit_eV_per_atom": -0.705, "band_gap_with_spin_orbit_eV": 0.0, "states_at_fermi_level_with_spin_orbit_per_eV_per_atom": 0.64, "dimensions_of_bonding": 3, "is_polar": false, "nearest_neighbours_Å": {"Au–Ga": 2.56, "Sc–Ga": 2.88, "Hf–Au": 2.9}, "neighbours": {"Sc": "6 Ga at 2.88 Å, 6 Au at 3.15 Å and 2 Hf at 3.34 Å", "Hf": "6 Au at 2.90 Å, 6 Ga at 3.17 Å and 2 Sc at 3.34 Å", "Au": "3 Ga at 2.56 Å, 1 Au at 2.88 Å, 3 Hf at 2.90 Å and 3 Sc at 3.15 Å", "Ga": "3 Au at 2.56 Å, 1 Ga at 2.80 Å, 3 Sc at 2.88 Å and 3 Hf at 3.17 Å"}, "lowest_mixture_of_other_formulas": [{"formula": "HfAuGa", "space_group": "P6_3mc", "share_of_atoms": 0.5, "formation_energy_eV_per_atom": -0.586, "structure_is_from": "our own calculations"}, {"formula": "ScAuGa", "space_group": "Imm2", "share_of_atoms": 0.5, "formation_energy_eV_per_atom": -0.805, "structure_is_by_analogy": true}], "energy_above_that_mixture_meV_per_atom": 22}, "notes_on_the_results": {"notes": ["The values with spin–orbit coupling rest on a further run, with no atom moved. All the others leave it out. In our tests on six compounds, our DFT code and VASP differed by 0.01 eV per atom on average in the coupling's effect on the formation energy. The coupling's change in the states at the Fermi level is only rough, above all near a band's edge, since its tetrahedra aren't corrected for the bands' curvature.", "The hull is built from a list of measured and predicted phases of these elements, in the same method. Most of those were relaxed by a learned potential and then loosely by DFT, which in a few left the potential's cell as it was. Where a further search of such a phase's structure and magnetic order ended lower and lowers the hull, that result counts.", "No lower state came from starting with parallel or opposed spins."]}, "run_times": {"relaxation_and_ground_state": ["The learned potential PET-MAD, first guess at the structure, which DFT may not use (6 atoms): 9 s on 4 vCPUs (Intel Xeon).", "Our DFT code, r²SCAN single point, 8 runs: from 14 s (6 atoms, 384 k-points, light settings) to 43 s (12 atoms, 192 k-points, spin-polarised, light settings) on 4 vCPUs (Intel Xeon), summing to 3.4 min.", "Our DFT code, r²SCAN single point, 2 runs (12 atoms, spin-polarised, light settings): 15 s (256 k-points) and 27 s (192 k-points) on 16 vCPUs.", "Our DFT code, r²SCAN relaxation (6 atoms, 486 k-points, 6 steps): 42 s on 4 vCPUs (Intel Xeon).", "Our DFT code, r²SCAN relaxation (6 atoms, 1,152 k-points, 5 steps): 9 s on 16 vCPUs (AMD EPYC).", "Our DFT code, r²SCAN single point with band energies (6 atoms, 486 k-points, bands at 174 k-points): 43 s on 4 vCPUs (Intel Xeon).", "Our DFT code, r²SCAN single point with density of states (6 atoms, 245 k-points, 1,960-point k-mesh for the density of states): 32 s on 4 vCPUs (Intel Xeon).", "Our DFT code, r²SCAN+SOC single point with density of states (6 atoms, 245 k-points, 1,960-point k-mesh for the density of states): 41 s on 16 vCPUs (Intel Xeon).", "Together these used 47 vCPU-minutes."]}}